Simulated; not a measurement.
{"formula": "BeO", "space_group": "P6_3mc", "property": "sound speeds, the Debye temperature, and rough estimates of the thermal conductivity", "method": {"name": "Christoffel's equation for sound, starting from the crystal as relaxed in optB88-vdW", "program": "VASP 6.6.1", "run_in": "optB88-vdW", "by_quantity": ["Debye temperature, longitudinal speed of sound, transverse speed of sound: optB88-vdW, from the elastic constants"], "in_general": "The elastic constants, from strained cells in the ground state's own method, give the speeds and the Debye temperature. Cahill's model gives the conductivity of a glass, and Slack's formula a rough one for the crystal, with no scattering calculated and the anharmonicity guessed from Poisson's ratio. In our test on 51 measured crystals, with r²SCAN's elastic constants, Slack's was typically off by a factor of 2.6, either way. The ground state's own program gives the stresses. Our own scripts fit the elastic constants to them, and apply the published formulas."}, "structure": {"cell": {"a": 2.706, "c": 4.398}, "sites": [["Be", "2b", "1/3", "2/3", 0], ["O", "2b", "1/3", "2/3", 0.3775]], "relaxed_in": "optB88-vdW", "starting_structure": "a measured one from the Crystallography Open Database"}, "values": {"longitudinal_sound_speed_of_a_polycrystal_in_km/s": 11.98, "shear_sound_speed_of_a_polycrystal_in_km/s": 7.31, "Debye_mean_of_the_sound_speeds_in_km/s": 8.06, "highest_sound_speed_in_any_direction_in_km/s": 12.71, "lowest_sound_speed_in_any_direction_in_km/s": 6.87, "acoustic_impedance_of_a_polycrystal_in_MRayl": 35.7, "Debye_temperature_from_the_elastic_constants_in_K": 1256, "least_lattice_thermal_conductivity_at_300_K_by_Cahill's_model_in_W/(m_K)": 1.94, "lattice_thermal_conductivity_at_300_K_by_Slack's_formula_in_W/(m_K)": 122.1}, "notes_on_the_results": {"notes": ["Sound, from the elastic constants by VASP's optB88-vdW: in a polycrystal 11.98 km/s lengthwise and 7.31 in shear, from a bulk modulus of 215 GPa, a shear modulus of 159 GPa and a density of 2.98 g/cm³. Its acoustic impedance is 35.7 MRayl.", "The three waves' speeds in km/s are 12.19, 7.36 and 6.87 along a; 12.71, 6.87 and 6.87 along c. Over all directions they range from 6.87 to 12.71.", "Debye temperature: 1256 K, from a mean speed of 8.06 km/s, which is over the single crystal's directions and weights the slowest waves most.", "Cahill's model gives 1.94 W/(m K) at 300 K for the conductivity that its lattice would have as a glass, which is roughly the least that it could have.", "Slack's formula gives 120 W/(m K) at 300 K, for 4 atoms in the primitive cell and a Grüneisen parameter of 1.30, which is only guessed from Poisson's ratio, 0.20. No scattering of phonons was calculated."]}, "run_times": {"this_calculation": ["The learned potential PET-OMat, finite-difference Hessian to precondition DFT's relaxation, 4 runs (4 atoms): 9 to 10 s each on 4 vCPUs (AMD EPYC), summing to 37 s.", "VASP, optB88-vdW relaxation in a fixed cell for the elastic constants, 4 runs (4 atoms, 847 k-points): from 14 s (2 steps) to 33 s (3 steps) on 16 vCPUs (AMD EPYC), summing to 95 s.", "Together these used 28 vCPU-minutes."]}}